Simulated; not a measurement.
{"property": "capture of carriers at a defect's level", "host": "Hf₀.₅Zr₀.₅O₂ in hafnia's polar orthorhombic form, with Hf and Zr in alternate (001) planes", "formula": "HfZrO4", "space_group": "Pc", "defect": "Al on a site of Zr next to Ti on a site of Hf", "symbol": "Al_Zr–Ti_Hf", "level": "(-1/-2)", "method": "Every value is calculated by DFT, and not measured, in our plane-wave PAW DFT code. Each is under its method's name: the screened hybrid HSE06; DD-r²SCAN, which is r²SCAN with a share of 1/ε∞ = 0.205 of unscreened exact exchange; the middle-range hybrid HISS; or plain r²SCAN, whose gap is too narrow. The cell has 144 sites, on r²SCAN's lattice, with one mean-value k-point and smooth cutoffs centred on 510 eV (HSE06 and HISS) and 540 eV (DD-r²SCAN and r²SCAN). Each charge's start came from a search of many sites, shapes and spins in r²SCAN and HSE06, on an earlier build. HSE06 relaxed those starts. To find two states that a downhill path joins, one charge's structure is then given the other charge and relaxed. Each method relaxed both states at those spins, and followed each along the line through the minima, with closed shells kept unpolarised. Lower electronic states were searched for at both minima's structures, and not at the other points. The points take a looser SCF tolerance than the default, which moved a test's energy by under 0.2 meV. Where the carrier leaves its orbital on the defect, the difference of the two curves is extended as a straight line. Levels have Kumagai and Oba's correction (Phys. Rev. B 89, 195205), and count from that method's own band edges. The ions beyond the cell are added, as a second vibration that a point charge displaces, to the relaxation energies, Huang–Rhys factors, light, barriers and cross-sections. Cross-sections follow Alkauskas, Yan and Van de Walle (Phys. Rev. B 90, 075202), on each method's anharmonic curves. All take HSE06's electron–phonon coupling with the bands within 26 meV of the edge, uncorrected for the cell's charge, and a point charge's Sommerfeld factor at HSE06's harmonic mean mass. That analysis is by our own code. There is no spin–orbit coupling, dispersion term, vibrational entropy or narrowing of the gap by vibrations.", "lab_check": {"result": "This kind missed most of the marks that were set before it was compared with measurements. Only its levels passed. The figures are HSE06's, mostly for Si, Ge and GaN, and no gate oxide or silicon nitride was checked.", "levels": "Passed in HSE06 and DD-r²SCAN, and missed in the other two. 55 of 57 were found, and missed by 0.13 eV on average (10% of the gap), and by up to 0.67. DD-r²SCAN's missed by 0.13, HISS's by 0.18 and r²SCAN's by 0.28. Differences within a host missed by 0.14 eV, which is 90% of their mean size, though those over 0.2 eV had the right sign in 93% of pairs. The only three in oxides (Ga₂O₃ and ZnO) were all about 0.4 eV too shallow (34 to 71% of their depth). HSE06's gaps of GaN and AlN are 8% too narrow, and the other hybrids' 5 to 16% too wide. Oxides' gaps may be further off.", "relaxation_energies": "Missed. 20 were too large by 0.17 eV on average (53% of the measured mean), as an offset and not a factor, and the other hybrids' were larger still. In GaN about 0.07 eV of that comes from how the measured ones are defined. Changes within a host were good to 28%, and those over 0.1 eV had the right sign in 96% of pairs. Ten phonon energies were 37% too low, largely as they leave out the ions beyond the cell.", "light": "Missed. All 16 energies were too low, by 0.45 eV on average (17%; DD-r²SCAN's missed by 12% and HISS's by 11%) and by up to 1.3 in ZnO, though changes over 0.2 eV within a host all had the right sign. Ten widths in GaN were within 11% on average, but their order was unreliable.", "cross_sections": "Missed badly. 30 of 44 got a value. The 16 that release under three times their relaxation energy were off by a median factor of 10, and by up to 10⁵. The other 14 were off by a median factor of about 6,000, and by up to 10¹⁰ or more, nearly all too low, as were all 7 at attractive centres.", "barriers": "Missed. The cross-sections' own had a value for only 11, which missed by 0.02 eV on average, or as much as their size. Of the 16 classical barriers on the curves, 8 were under 0.1 eV, and the rest were 0.12 to 2.3 eV. So a high barrier or a small cross-section here doesn't show that the real capture is slow."}, "known_error": "A random sample, of 69 levels of 25 defects, was repeated in HSE06 in a cell about twice as large, at one k-point. In gaps over 2 eV the levels moved by 0.3% of the gap on average, the relaxation energies by 1.5% of their mean and the barriers by 5% of theirs. In narrower gaps those were 1.3%, 7% and 27%, the last mostly in a few cases. Cross-sections typically moved under twofold, but at worst by over 10⁵ (in Ge). By the later, fuller set of those repeats, about one in nine distances between the minima, and one in seven Huang–Rhys factors, moved by 10% or more. Searching 26 crossings in all coordinates changed their barriers by about 20% of their mean, and lowered 5 by over 0.1 eV. In a small cell, VASP's HSE06 repeated 172 sums of the two relaxation energies to 0.3% of their mean in the wider gaps, and to 0.5% in the narrower. In one more it ended in another electronic state, and was 55% higher. A barrier that rests on an extended curve is rough. Searching 61 defects again, with three times the random moves, found a lower state at 7 of their 183 stable charges (4%).", "definitions": "Q is the mass-weighted distance along the straight line from the higher charge's minimum (x = 0) to the lower's (x = 1). A charge's relaxation energy is its energy at the other's structure above its own minimum. Its phonon energy is from the cell's curvature along Q about that minimum, and its Huang–Rhys factor counts the phonons in its relaxation. A barrier on the curves is the least classical energy at which the two states meet, with the carrier at its band's edge. Tunnelling or a crossing off the line can make a real activation energy far lower, and a repulsive centre's field adds to it. Marcus's is (released − λ)²/4λ, for the mean relaxation energy λ, where the two are within twofold. A capture is inverted if it releases more than the final charge's relaxation energy. Light's energies are vertical ones, between the level and that band's edge. They're given where they lie in the gap and both charges keep the carrier on the defect, and don't show that it glows. A width is at half height, for a Gaussian. It takes one vibration along the line for all those in the cell, and so is narrower than they would give wherever soft and stiff ones both take part. A cross-section is for direct capture by many phonons alone, into one final structure, and is the coefficient over √(3kT/m), with the density-of-states mass. It leaves out capture through excited or hydrogen-like states, other vibrations, Auger capture and light, so a real one can be far larger. The carrier is taken to be in its band, though many oxides trap holes by themselves. A host's atom between the sites, with an empty site beside it, has sometimes just swung aside by about 1 Å, with its bonds whole. A small v is a vacancy.", "notes_with_values_in_HSE06_unless_they_name_another_method": ["In this host HSE06 traps a hole with no defect, about 0.35 eV from its band's edge. So a defect binds one only by as much as its level is deeper than that.", "Some of these results are doubtful; see the notes after them."], "band_gap_eV": {"HSE06": 5.62, "DD-r²SCAN": 6.33, "HISS": 6.49, "r²SCAN": 4.47}, "level_above_valence_band_eV": {"HSE06": 4.07, "DD-r²SCAN": 4.35, "HISS": 4.28, "r²SCAN": 3.62}, "distance_between_the_minima_u½Å": {"HSE06": 1.82, "DD-r²SCAN": 1.84, "HISS": 1.85, "r²SCAN": 1.66}, "longest_move_of_an_atom_Å": {"HSE06": 0.14, "DD-r²SCAN": 0.15, "HISS": 0.15, "r²SCAN": 0.13}, "part_of_each_relaxation_energy_from_ions_beyond_the_cell_eV": 0.29, "states": [{"charge": -1, "net_spin_μB": 0, "structure_in_HSE06": "One Al lies on a 7-fold site of Zr, with 6 O at 1.90 to 2.12 Å. One Ti lies on a 7-fold site of Hf, with 7 O at 1.88 to 2.69 Å. Those two atoms are 4.20 Å apart.", "relaxation_energy_eV": {"HSE06": 1.07, "DD-r²SCAN": 1.1, "HISS": 1.18, "r²SCAN": 0.92}, "phonon_energy_meV": {"HSE06": 47, "DD-r²SCAN": 47, "HISS": 49, "r²SCAN": 46}, "Huang_Rhys_factor": {"HSE06": 20.0, "DD-r²SCAN": 21.0, "HISS": 22.0, "r²SCAN": 17.0}}, {"charge": -2, "net_spin_μB": 1, "structure_in_HSE06": "One Al lies on a 7-fold site of Zr, with 6 O at 1.90 to 2.12 Å. One Ti lies on a 7-fold site of Hf, with 7 O at 1.98 to 2.58 Å. Those two atoms are 4.21 Å apart.", "relaxation_energy_eV": {"HSE06": 1.11, "DD-r²SCAN": 1.15, "HISS": 1.25, "r²SCAN": 0.87}, "phonon_energy_meV": {"HSE06": 45, "DD-r²SCAN": 46, "HISS": 48, "r²SCAN": 44}, "Huang_Rhys_factor": {"HSE06": 22.0, "DD-r²SCAN": 22.0, "HISS": 24.0, "r²SCAN": 17.0}}], "electron_capture": {"reaction": "Al_Zr–Ti_Hf(-1) + e⁻ → Al_Zr–Ti_Hf(-2)", "centre": "repulsive", "energy_released_eV": {"HSE06": 1.55, "DD-r²SCAN": 1.98, "HISS": 2.21, "r²SCAN": 0.84}, "barrier_on_the_curves_eV": {"HSE06": 0.05, "r²SCAN": 0.0}, "Marcus's_barrier_eV": {"HSE06": 0.05, "DD-r²SCAN": 0.16, "HISS": 0.2, "r²SCAN": 0.0}, "emitted_light_eV": {"HSE06": 0.44, "DD-r²SCAN": 0.82, "HISS": 0.96}, "its_width_at_0_K_eV": {"DD-r²SCAN": 0.59, "HISS": 0.63}, "absorbed_light_that_frees_the_carrier_eV": {"HSE06": 2.62, "DD-r²SCAN": 3.08, "HISS": 3.4, "r²SCAN": 1.77}, "doubts_on_the_cross_section": "With the coupling at Al_Zr–Ti_Hf(-1) instead, HSE06 gives 4.7e-18 cm².", "direct_multiphonon_cross_section_at_300_K_cm²": {"HSE06": 5.5e-17, "DD-r²SCAN": 4.7e-18, "HISS": 2.5e-18, "r²SCAN": 1.5e-16}, "its_range_among_the_hybrids_in_decades": 1.3, "in_HSE06": {"coupling_eV_per_u½Å": 0.034, "coupling_taken_at": "Al_Zr–Ti_Hf(-2)", "Sommerfeld_factor_at_300_K": 0.015, "coefficient_at_300_K_cm³_per_s": 4.8e-10, "cross_section_cm²": {"150 K": 1.4e-17, "450 K": 1.1e-16}, "its_activation_energy_near_300_K_eV": 0.05}}, "hole_capture": {"reaction": "Al_Zr–Ti_Hf(-2) + h⁺ → Al_Zr–Ti_Hf(-1)", "centre": "attractive", "energy_released_eV": {"HSE06": 4.07, "DD-r²SCAN": 4.35, "HISS": 4.28, "r²SCAN": 3.62}, "barrier_on_the_curves_eV": {"HSE06": "over 2.5", "DD-r²SCAN": "over 2.5", "HISS": "over 2.5"}, "Marcus's_barrier_eV": {"HSE06": 2.03, "DD-r²SCAN": 2.3, "HISS": 1.92, "r²SCAN": 2.08}, "emitted_light_eV": {"HSE06": 3.0, "DD-r²SCAN": 3.25, "HISS": 3.1, "r²SCAN": 2.7}, "its_width_at_0_K_eV": {"HSE06": 0.55, "DD-r²SCAN": 0.56, "HISS": 0.58, "r²SCAN": 0.53}, "absorbed_light_that_frees_the_carrier_eV": {"HSE06": 5.18, "DD-r²SCAN": 5.51, "HISS": 5.54}, "doubts_on_the_cross_section": "In HSE06 the capture releases over three times its relaxation energy, where one vibration gives far too little, and other routes usually take over. An attractive centre often captures much faster through its hydrogen-like states.", "direct_multiphonon_cross_section_at_300_K_cm²": {"HSE06": "under 1e-24", "DD-r²SCAN": "under 1e-24", "HISS": "under 1e-24", "r²SCAN": "under 1e-24"}, "in_HSE06": {"coupling_eV_per_u½Å": 0.0013, "coupling_taken_at": "Al_Zr–Ti_Hf(-1)", "Sommerfeld_factor_at_300_K": 18.0}}, "agreement_between_methods": {"the_level_lies": {"in the gap's upper half": "HSE06, DD-r²SCAN, HISS and r²SCAN"}, "the_lower_barrier_on_the_curves_is": {"the electron's": "HSE06, DD-r²SCAN, HISS and r²SCAN"}, "the_electron's_capture_is": {"inverted": "HSE06, DD-r²SCAN and HISS", "not inverted": "r²SCAN"}, "the_hole's_capture_is": {"inverted": "HSE06, DD-r²SCAN, HISS and r²SCAN"}, "range_of_λ_among_the_hybrids_as_percent_of_its_mean": 11}, "atoms_in_HSE06": {"orbital_that_takes_the_carrier": "By Löwdin's projections at x = 0.5 and one k-point, which can make like atoms differ, it has 83% on Ti1 (mostly d), and 1% on the half of the atoms that is furthest from the defect.", "bonds_and_near_distances_that_change_most_Å_from_-1_to_-2": ["O1–Ti1 1.876 → 2.049", "Zr1–O1 2.252 → 2.112", "O13–Ti1 2.694 → 2.577", "O5–Ti1 1.938 → 2.055", "O1–Hf2 2.222 → 2.109", "O9–Hf1 2.342 → 2.234"], "columns": "atom | place at x = 0, in Å from the defect's middle | move to x = 1, in Å | moments at x = 0 and 1, in μB | Bader charges likewise", "nearest_atoms": ["Al1 | -1.64 -0.03 1.31 | 0.00 0.00 0.01 | 0.00 0.00 | 2.59 2.58", "Ti1 | 1.64 0.03 -1.31 | -0.01 0.06 -0.02 | 0.00 0.87 | 2.43 2.10", "O1 | 0.67 -1.39 -2.06 | -0.04 -0.14 -0.02 | 0.00 0.01 | -1.31 -1.37", "O2 | 0.44 1.20 -0.44 | -0.07 0.08 0.06 | 0.00 0.02 | -1.27 -1.31", "O3 | -2.04 -0.93 2.94 | 0.00 0.00 0.00 | 0.00 0.00 | -1.48 -1.48", "O4 | -0.63 -1.44 0.50 | 0.00 0.01 0.00 | 0.00 0.00 | -1.47 -1.48", "O5 | 2.07 -0.89 0.34 | 0.03 -0.04 0.05 | 0.00 0.01 | -1.31 -1.35", "O6 | -3.20 -0.93 0.48 | 0.00 0.01 0.00 | 0.00 0.00 | -1.44 -1.44", "O7 | -0.19 1.01 2.21 | -0.01 0.00 0.03 | 0.00 0.00 | -1.47 -1.48", "O8 | -2.30 1.28 -0.06 | -0.04 0.03 0.01 | 0.00 0.00 | -1.47 -1.47", "O9 | 2.47 1.37 -2.60 | 0.09 0.09 -0.03 | 0.00 0.01 | -1.36 -1.39", "O10 | 3.27 -0.93 -2.12 | 0.00 -0.06 -0.10 | 0.00 0.02 | -1.35 -1.37", "O11 | -2.74 1.40 2.42 | 0.00 0.00 0.01 | 0.00 0.00 | -1.43 -1.43", "O12 | 2.90 1.41 -0.10 | -0.02 0.02 0.01 | 0.00 0.01 | -1.35 -1.36", "O13 | -0.24 1.24 -2.82 | 0.06 -0.04 0.03 | 0.00 0.00 | -1.34 -1.35", "Hf1 | 4.15 2.45 -1.38 | -0.01 -0.01 -0.02 | 0.00 0.00 | 2.77 2.77", "Hf2 | -1.10 -2.47 -1.27 | 0.02 0.00 -0.02 | 0.00 0.00 | 2.78 2.77", "Zr1 | 1.19 -2.56 -3.92 | -0.01 0.03 0.06 | 0.00 0.01 | 2.74 2.73"]}, "curves_in_HSE06": {"columns": "x | Q in u½Å | the cell's energy in eV above its own minimum, of Al_Zr–Ti_Hf(-1) | of Al_Zr–Ti_Hf(-2). Brackets mark a point that the curve leaves out, as one charge's electrons are changing their state there or before it, and a dash one that wasn't obtained.", "points": ["-1.57 | -2.85 | 2.624 | –", "-1.19 | -2.16 | 1.421 | –", "-0.80 | -1.46 | 0.619 | (2.305)", "-0.41 | -0.75 | 0.153 | 1.617", "0.00 | 0.00 | 0.000 | 0.824", "0.25 | 0.45 | 0.053 | 0.463", "0.50 | 0.91 | 0.206 | 0.205", "0.75 | 1.36 | 0.452 | 0.051", "1.00 | 1.82 | 0.786 | 0.000", "1.41 | 2.57 | 1.520 | 0.138", "1.87 | 3.39 | 2.571 | 0.598", "2.33 | 4.23 | 3.911 | 1.401", "2.81 | 5.11 | 5.605 | 2.604"]}, "host_crystal": {"primitive_cell_Å": ["0.0000 5.0511 0.0000", "-0.0077 0.0000 5.0781", "5.2654 0.0000 -0.0080"], "supercell_matrix": [[-2, 1, -1], [1, -2, -1], [-1, -2, 1]], "nearest_image_Å": 12.5, "means_over_directions_in_r²SCAN": {"optical_permittivity": 4.88, "static_permittivity": 23.6, "mean_longitudinal_optical_phonon_meV": 83}, "masses_of_one_band_and_valley_in_HSE06": {"electron": {"density_of_states": 1.8, "harmonic_mean": 1.8}, "hole": {"density_of_states": 2.5, "harmonic_mean": 1.7}}}, "notes_on_the_results": {"notes_with_values_in_HSE06_unless_they_name_another_method": ["This Al_Zr–Ti_Hf(-2) lies 0.11 eV above the lowest that was found at that charge, and so is metastable. The level between the two charges' lowest states is at 3.95 eV from the valence band's edge."]}, "run_times": ["HSE06 relaxation and search for lower electronic states in our DFT code, 4 runs (144 atoms): 34 to 59 s each on one H100.", "HSE06 in our DFT code: both charges' relaxations, the points of both curves, and the searches for lower electronic states (144 atoms): 269 s on one H100.", "HSE06 relaxation of the perfect supercell, and band edges in the primitive cell, in our DFT code (144 atoms): 24 s on one H200.", "HSE06 electron–phonon couplings with the band edges in our DFT code (144 atoms): 170 s on one H100.", "DD-r²SCAN in our DFT code: both charges' relaxations, the points of both curves, and the searches for lower electronic states (144 atoms): 334 s on one H100.", "DD-r²SCAN relaxation of the perfect supercell, and band edges in the primitive cell, in our DFT code (144 atoms): 24 s on one H200.", "HISS in our DFT code: both charges' relaxations, the points of both curves, and the searches for lower electronic states (144 atoms): 344 s on one H100.", "HISS relaxation of the perfect supercell, and band edges in the primitive cell, in our DFT code (144 atoms): 34 s on one H200.", "r²SCAN in our DFT code: both charges' relaxations, the points of both curves, and the searches for lower electronic states (144 atoms): 952 s on 32 vCPUs (Intel Xeon 6975P-C).", "r²SCAN relaxation of the perfect supercell, and band edges in the primitive cell, in our DFT code (144 atoms): 17 s on 32 vCPUs (AMD EPYC)."]}